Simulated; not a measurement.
{"formula": "C20H16N4O4", "space_group": "P-1", "property": "band gap", "method": {"name": "HSE06, without phonons or spin–orbit coupling, but for the values that name the coupling", "program": "dft", "known_error": ""}, "notes": ["Coordinates of k are in the reciprocal axes of the conventional cell."], "structure": {"cell": {"a": 3.72, "b": 8.952, "c": 12.06, "alpha": 87.01, "beta": 81.76, "gamma": 79.51}, "sites": [["C", "2i", 0.0189, 0.4177, 0.4031], ["C", "2i", 0.0796, 0.6457, 0.4912], ["C", "2i", 0.0964, 0.565, 0.395], ["C", "2i", 0.1753, 0.1966, 0.2827], ["C", "2i", 0.2763, 0.9985, 0.1521], ["C", "2i", 0.3776, 0.0964, 0.355], ["C", "2i", 0.3738, 0.6126, 0.9928], ["C", "2i", 0.4199, 0.478, 0.9244], ["C", "2i", 0.4775, 0.0501, 0.6769], ["C", "2i", 0.4719, 0.8972, 0.2201], ["H", "2i", 0.0164, 0.7912, 0.8773], ["H", "2i", 0.0904, 0.5886, 0.7608], ["H", "2i", 0.1544, 0.7577, 0.4839], ["H", "2i", 0.1814, 0.6128, 0.313], ["H", "2i", 0.2221, 0.9677, 0.0713], ["H", "2i", 0.3143, 0.1256, 0.6224], ["H", "2i", 0.4183, 0.2181, 0.8062], ["H", "2i", 0.4257, 0.1384, 0.433], ["O", "2i", 0.2188, 0.7481, 0.9818], ["O", "2i", 0.3204, 0.4545, 0.833], ["N", "2i", 0.0247, 0.3422, 0.3031], ["N", "2i", 0.1353, 0.1419, 0.1831]], "relaxed_in": "r²SCAN+rVV10", "starting_structure": "a measured one from the Crystallography Open Database"}, "values": {"band_gap_eV": 2.96, "gap_type": "indirect", "valence_top_at": "zone-boundary point k = (0.5, 0.5, 0)", "conduction_bottom_at": "zone-boundary point k = (0, 0, 0.5)", "least_direct_gap_eV": 3.03, "least_direct_gap_at": "zone-boundary point k = (0.5, 0, 0)", "band_gap_with_spin_orbit_eV": 2.97}, "ground_state": {"method": "r²SCAN+rVV10", "program": "dft", "energy_above_hull_meV_per_atom": 234, "band_gap_eV": 1.9, "magnetic_order": "none"}, "notes_on_the_results": {"notes": ["The gap with spin–orbit coupling is HSE06's, plus the 0.01 eV that the coupling adds to the gap in r²SCAN on this structure."]}, "run_times": {"this_property": ["HSE06 single point with band energies (44 atoms, 24 k-points, bands at 6 k-points): 32 s on 16 vCPUs (AMD EPYC).", "r²SCAN single point, 2 runs (44 atoms): 7 s (24 k-points) and 16 s (108 k-points) on 16 vCPUs (AMD EPYC).", "r²SCAN single point with band energies, 2 runs (44 atoms, 24 k-points): 11 s (bands at 53 k-points) and 16 s (bands at 110 k-points) on 16 vCPUs (AMD EPYC).", "r²SCAN+SOC single point with band energies (44 atoms, 24 k-points, with a search for the band edges over many further k-points): 27 s on 16 vCPUs (AMD EPYC).", "Together these used 29 vCPU-minutes.", "Of these, the runs added for a study of the band edges with spin–orbit coupling (methods run: r²SCAN, r²SCAN+SOC) used 21 vCPU-minutes.", "A calculation may also rest on runs that weren't added for it."]}}